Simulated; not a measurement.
{"formula": "Pd6AuAl2", "space_group": "C2/m", "property": "relaxed structure and formation energy", "method": {"name": "r²SCAN", "program": "dft", "known_error": "On alloys and other crystals with few anions or none in our tests, it missed measured formation enthalpies by 0.05 eV per atom and volumes by 1.5% on average. Its competing phases and elements may have used any of our builds. Put on one zero, their energies agreed within 0.13 meV per atom in nine of ten, but about one magnetic run in fifty ended in another state."}, "notes": ["A learned potential took the relaxation's first steps, and DFT finished it. No distortion of lower symmetry was looked for, except any that an order of spins or orbitals brings, so the crystal may be unstable against one.", "The values with spin–orbit coupling rest on a further run, with no atom moved. All the others leave it out.", "The hull is built from a list of measured and predicted phases of these elements, in the same method. Most of those were relaxed by a learned potential and then loosely by DFT, which in a few left the potential's cell as it was.", "In our tests the cohesive energies of 22 transition metals missed by 0.4 eV per atom on average, and a compound carries its elements' errors in proportion.", "The states at the Fermi level are averaged over about 0.1 eV.", "A label such as Pd1 counts that element's sites, in the structure's order.", "The formation energy is relative to fcc Pd (ferromagnetic in r²SCAN, unlike the real metal; the moments lower that metal by about 10 meV per Pd atom), fcc Au and fcc Al.", "Our list of phases has no other structure of this formula, so none was compared."], "structure": {"cell": {"a": 8.589, "b": 3.889, "c": 8.302, "beta": 104.58}, "sites": [["Pd", "4i", 0.0083, 0, 0.3298], ["Pd", "4i", 0.3285, 0, 0.1161], ["Pd", "4i", 0.3368, 0, 0.4475], ["Au", "2a", 0, 0, 0], ["Al", "4i", 0.3202, 0, 0.7635]], "relaxed_in": "r²SCAN", "before_relaxation": {"source": "a calculated one from the Alexandria database", "space_group": "C2/m", "cell": {"a": 8.684, "b": 3.914, "c": 8.391, "beta": 104.22}, "sites": [["Pd", "4i", 0.0096, 0, 0.3293], ["Pd", "4i", 0.3273, 0, 0.1165], ["Pd", "4i", 0.3372, 0, 0.4476], ["Au", "2a", 0, 0, 0], ["Al", "4i", 0.3185, 0, 0.7622]]}}, "values": {"formation_energy_eV_per_atom": -0.534, "energy_above_hull_meV_per_atom": 59, "cohesive_energy_eV_per_atom": 4.45, "band_gap_eV": 0.0, "states_at_fermi_level_per_eV_per_atom": 0.33, "unenhanced_sommerfeld_coefficient_mJ_per_K2_per_mol_of_atoms": 0.78, "density_g_per_cm3": 11.01, "volume_Å3_per_atom": 14.91, "magnetic_order": "none", "formation_energy_with_spin_orbit_eV_per_atom": -0.535, "band_gap_with_spin_orbit_eV": 0.0, "states_at_fermi_level_with_spin_orbit_per_eV_per_atom": 0.34, "dimensions_of_bonding": 3, "is_polar": false, "nearest_neighbours_Å": {"Pd–Al": 2.66, "Pd–Au": 2.72}, "neighbours": {"Pd1": "3 Al (2 at 2.67 and 1 at 2.73 Å), 1 Au at 2.72 Å and 8 Pd at 2.74 to 2.86 Å [cuboctahedron]", "Pd2": "4 Al (2 at 2.66, 1 at 2.91 and 1 at 2.93 Å), 5 Pd (1 at 2.73, 2 at 2.82 and 2 at 2.83 Å) and 3 Au (1 at 2.74 and 2 at 2.76 Å) [cuboctahedron]", "Pd3": "3 Al (1 at 2.66 and 2 at 2.74 Å) and 9 Pd at 2.72 to 2.78 Å [cuboctahedron]", "Au": "8 Pd (2 at 2.72, 2 at 2.74 and 4 at 2.76 Å) and 4 Al at 2.91 Å [cuboctahedron]", "Al": "10 Pd at 2.66 to 2.93 Å and 2 Au at 2.91 Å [cuboctahedron]"}, "shortest_distances_of_other_pairs_Å": {"Au–Au": 3.89, "Al–Al": 3.89}, "lowest_mixture_of_other_formulas": [{"formula": "Pd13Al5", "space_group": "C2/m", "share_of_atoms": 0.8, "formation_energy_eV_per_atom": -0.714, "structure_is_by_analogy": true}, {"formula": "PdAu", "space_group": "I4_1/amd", "share_of_atoms": 0.118, "formation_energy_eV_per_atom": -0.111, "structure_is_from": "our own calculations"}, {"formula": "Pd4Au7", "space_group": "P-1", "share_of_atoms": 0.082, "formation_energy_eV_per_atom": -0.107, "structure_is_by_analogy": true}], "energy_above_that_mixture_meV_per_atom": 59}, "notes_on_the_results": {"notes": ["No lower state came from starting with parallel spins."]}, "run_times": {"relaxation_and_ground_state": ["The learned potential PET-MAD, first guess at the structure, which DFT may not use (9 atoms): 12 s on 4 vCPUs (Intel Xeon).", "r²SCAN single point, 4 runs (9 atoms): from 7 s (72 k-points, spin-polarised) to 12 s (240 k-points, spin-polarised, light settings) on 4 vCPUs (AMD EPYC), summing to 39 s.", "r²SCAN single point (9 atoms, 675 k-points): 12 s on 16 vCPUs (Intel Xeon).", "r²SCAN relaxation (9 atoms, 300 k-points, 7 steps): 19 s on 16 vCPUs (AMD EPYC).", "r²SCAN single point with band energies (9 atoms, 320 k-points, bands at 432 k-points): 20 s on 16 vCPUs (Intel Xeon).", "r²SCAN single point with density of states (9 atoms, 144 k-points, 1,152-point k-mesh for the density of states): 7 s on 16 vCPUs (AMD EPYC).", "r²SCAN+SOC single point with density of states (9 atoms, 144 k-points, 1,152-point k-mesh for the density of states): 39 s on 16 vCPUs (AMD EPYC).", "Together these used 29 vCPU-minutes."]}}